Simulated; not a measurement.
{"formula": "Mn2FeAlO6", "space_group": "P1", "property": "magnetic ordering temperature, exchange couplings and magnons", "method": {"name": "r²SCAN linear response, with a classical Monte Carlo", "program": "The DFT code and UppASD 6.0.2"}, "notes": ["The spins are turned slightly, with all the electrons free to relax, and the energy is mapped on E = −Σ J e·e over pairs of unit vectors, so a positive J favours parallel spins.", "In a ferrimagnet the Curie–Weiss temperature describes only the susceptibility far above the transition, and says little about the transition itself.", "The response leaves out the U with which the crystal was relaxed.", "The Curie–Weiss temperature is much rougher than an ordering temperature, and can have the wrong sign where couplings compete.", "A coupling's neighbours are the number of such pairs that an atom of its first site has, on average.", "An element's sites are numbered as they come in the structure.", "The remaining notes are on the crystal's structure and ground state.", "In our tests on oxides, the gap in r²SCAN with a U missed measured ones by 0.5 eV on average, and was about as often too wide as too narrow.", "r²SCAN+U can choose the wrong magnetic order, or give one to a crystal that really has none."], "caution": "Some of these results are doubtful; see the notes after them.", "structure": {"cell": {"a": 4.959, "b": 5.019, "c": 5.295, "alpha": 64.91, "beta": 62.47, "gamma": 60.37}, "sites": [["Mn", "1a", 0, 0, 0], ["Mn", "1a", 0.5028, 0.5009, 0.4863], ["Fe", "1a", 0.7117, 0.7158, 0.8729], ["Al", "1a", 0.1971, 0.2043, 0.3928], ["O", "1a", 0.1113, 0.4195, 0.6695], ["O", "1a", 0.2864, 0.9336, 0.1867], ["O", "1a", 0.401, 0.8108, 0.6867], ["O", "1a", 0.5812, 0.29, 0.2014], ["O", "1a", 0.8166, 0.0947, 0.6999], ["O", "1a", 0.9038, 0.5673, 0.2156]], "relaxed_in": "r²SCAN+U (U = 1.7 eV on Mn and 2.5 eV on Fe)", "starting_structure": "a calculated one from the Alexandria database"}, "values": {"curie_temperature_K": 262, "mean_field_temperature_K": 443, "curie_weiss_temperature_K": -384, "model_keeps_the_order": true, "magnon_bandwidth_meV": 61, "spin_wave_stiffness_meV_Å2": 238, "exchange_stiffness_pJ_per_m": 2.9, "mean_spins_with_what_they_induce_μB": {"Mn1": 3.96, "Mn2": 3.81, "Fe": 4.78}, "chief_couplings": [{"pair": "Mn2–Fe", "distance_Å": 2.79, "neighbours": 1, "spins": "opposed", "J_meV": -11.7}, {"pair": "Mn2–Fe", "distance_Å": 3.32, "neighbours": 1, "spins": "opposed", "J_meV": -32.1}, {"pair": "Mn2–Fe", "distance_Å": 3.37, "neighbours": 1, "spins": "opposed", "J_meV": -26.2}, {"pair": "Mn2–Fe", "distance_Å": 3.45, "neighbours": 1, "spins": "opposed", "J_meV": -37.6}, {"pair": "Mn1–Fe", "distance_Å": 2.87, "neighbours": 1, "spins": "opposed", "J_meV": -19.0}, {"pair": "Mn1–Fe", "distance_Å": 2.93, "neighbours": 1, "spins": "opposed", "J_meV": -13.3}, {"pair": "Mn1–Fe", "distance_Å": 3.03, "neighbours": 1, "spins": "opposed", "J_meV": -0.5}, {"pair": "Mn1–Mn2", "distance_Å": 3.75, "neighbours": 1, "spins": "parallel", "J_meV": 6.9}, {"pair": "Mn1–Mn2", "distance_Å": 3.75, "neighbours": 1, "spins": "parallel", "J_meV": -4.0}]}, "ground_state": {"method": "r²SCAN+U", "program": "dft", "energy_above_hull_meV_per_atom": 50, "magnetic_order": "ferrimagnetic"}, "notes_on_the_results": {"notes": ["In this calculation it is an insulator, with a gap of 0.19 eV. That is judged on a k-mesh, between whose points so narrow a gap may close.", "All of one atom's couplings add up to: Mn1 +38.2, Mn2 +110, Fe +145 meV. In such a sum each counts as positive where it favours this order. The model fades them out between 7 and 14 Å, and each sum is of the faded ones, though the chief couplings are given whole. In the model, parallel spins lie 97 meV per spin above this order, with the structure held.", "In the model this order is stable against every small turn, so no spiral, canting or other order lies lower.", "The magnons are from linear spin-wave theory without anisotropy. Their stiffness is the geometric mean of three principal values that run from 110 to 400 meV Å².", "The response is on a k-mesh of 294 points, with a smearing of 0.05 eV. The DFT code warned that this smearing is too wide for a gap on that mesh, so the couplings may be far from those at 0 K.", "With the same couplings, quantum spins that all had one S would have mean-field and Curie–Weiss temperatures (S + 1)/S times as large as these classical ones. But the model's moments differ in size, and if the real spins do too, no such factor holds.", "For Cr, Mn, Fe and Ni, r²SCAN's couplings are usually too strong (judging by Alaei et al., arXiv:2504.15764). Classical spins order too low, which partly hides that in the temperature."]}, "run_times": {"this_property": ["r²SCAN single point (10 atoms, 180 k-points, spin-polarised, light settings): 21 s on 16 vCPUs (AMD EPYC).", "r²SCAN single point with exchange couplings (10 atoms, 294 k-points, spin-polarised): 7.3 min on 16 vCPUs (Intel Xeon).", "UppASD, classical Heisenberg Monte Carlo temperature scan with the model's ground state and spin waves (3 spins and 529 couplings per cell, supercells of some thousands of spins): 2.2 min on 2 vCPUs (AMD EPYC).", "Together these used 2.1 vCPU-hours."]}}